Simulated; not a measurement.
{"formula": "Pd3CuAu2", "space_group": "Cmmm", "property": "relaxed structure and formation energy", "method": {"name": "r²SCAN", "program": "dft", "known_error": "On alloys and other crystals with few anions or none in our tests, it missed measured formation enthalpies by 0.05 eV per atom and volumes by 1.5% on average. Its competing phases and elements may have used any of our builds. Put on one zero, their energies agreed within 0.13 meV per atom in nine of ten, but about one magnetic run in fifty ended in another state."}, "notes": ["A learned potential took the relaxation's first steps, and DFT finished it. No distortion of lower symmetry was looked for, except any that an order of spins or orbitals brings, so the crystal may be unstable against one.", "The values with spin–orbit coupling rest on a further run, with no atom moved. All the others leave it out.", "The hull is built from a list of measured and predicted phases of these elements, in the same method. Most of those were relaxed by a learned potential and then loosely by DFT, which in a few left the potential's cell as it was.", "In our tests the cohesive energies of 22 transition metals missed by 0.4 eV per atom on average, and a compound carries its elements' errors in proportion.", "The states at the Fermi level are averaged over about 0.1 eV.", "A label such as Pd1 counts that element's sites, in the structure's order.", "The formation energy is relative to fcc Pd (ferromagnetic in r²SCAN, unlike the real metal; the moments lower that metal by about 10 meV per Pd atom), fcc Cu and fcc Au.", "Our list of phases has no other structure of this formula, so none was compared."], "values": {"formation_energy_eV_per_atom": -0.093, "energy_above_hull_meV_per_atom": 22, "cohesive_energy_eV_per_atom": 3.93, "band_gap_eV": 0.0, "states_at_fermi_level_per_eV_per_atom": 0.49, "unenhanced_sommerfeld_coefficient_mJ_per_K2_per_mol_of_atoms": 1.14, "density_g_per_cm3": 14.11, "volume_Å3_per_atom": 15.24, "magnetic_order": "none", "formation_energy_with_spin_orbit_eV_per_atom": -0.101, "band_gap_with_spin_orbit_eV": 0.0, "states_at_fermi_level_with_spin_orbit_per_eV_per_atom": 0.51, "dimensions_of_bonding": 3, "is_polar": false, "nearest_neighbours_Å": {"Pd–Cu": 2.65, "Pd–Au": 2.71, "Au–Au": 2.8}, "neighbours": {"Pd1": "6 Au (2 at 2.72, 2 at 2.81 and 2 at 2.82 Å), 2 Cu at 2.73 Å and 4 Pd at 2.84 Å [cuboctahedron]", "Pd2": "3 Cu (1 at 2.65 and 2 at 2.68 Å), 5 Au at 2.71 to 2.90 Å and 4 Pd (2 at 2.75 and 2 at 2.84 Å) [cuboctahedron]", "Cu": "8 Pd (2 at 2.65, 4 at 2.68 and 2 at 2.73 Å), 2 Cu at 2.81 Å and 2 Au at 2.81 Å [cuboctahedron]", "Au1": "8 Pd (4 at 2.71 and 4 at 2.72 Å) and 4 Cu at 2.81 Å [cuboctahedron]", "Au2": "8 Pd (4 at 2.81 and 4 at 2.90 Å) and 4 Au at 2.82 Å [cuboctahedron]", "Au3": "4 Au (2 at 2.80 and 2 at 2.82 Å) and 8 Pd (2 at 2.82, 2 at 2.83 and 4 at 2.86 Å) [cuboctahedron]"}, "lowest_mixture_of_other_formulas": [{"formula": "PdAu", "space_group": "I4_1/amd", "share_of_atoms": 0.667, "formation_energy_eV_per_atom": -0.111, "structure_is_from": "our own calculations"}, {"formula": "PdCu", "space_group": "Pm-3m", "share_of_atoms": 0.333, "formation_energy_eV_per_atom": -0.124, "structure_is_from": "the Materials Project"}], "energy_above_that_mixture_meV_per_atom": 22}, "structure": {"cell": {"a": 3.969, "b": 11.949, "c": 7.712}, "sites": [["Pd", "4k", 0, 0, 0.2412], ["Pd", "8n", 0, 0.3298, 0.2325], ["Cu", "4i", 0, 0.1669, 0], ["Au", "2b", 0.5, 0, 0], ["Au", "2c", 0.5, 0, 0.5], ["Au", "4j", 0, 0.1672, 0.5]], "relaxed_in": "r²SCAN", "before_relaxation": {"source": "a calculated one from the Alexandria database", "space_group": "Cmmm", "cell": {"a": 4.033, "b": 12.194, "c": 7.72}, "sites": [["Pd", "4k", 0, 0, 0.2417], ["Pd", "8n", 0, 0.3297, 0.2327], ["Cu", "4i", 0, 0.1663, 0], ["Au", "2b", 0.5, 0, 0], ["Au", "2c", 0.5, 0, 0.5], ["Au", "4j", 0, 0.1673, 0.5]]}}, "notes_on_the_results": {"notes": ["No lower state came from starting with parallel or opposed spins."]}, "run_times": {"relaxation_and_ground_state": ["The learned potential PET-MAD, first guess at the structure, which DFT may not use (12 atoms): 14 s on 4 vCPUs (AMD EPYC).", "r²SCAN single point, 9 runs (12 atoms): from 10 s (162 k-points, light settings) to 35 s (162 k-points, spin-polarised, light settings) on 4 vCPUs (AMD EPYC), summing to 3.0 min.", "r²SCAN single point, 3 runs: from 11 s (12 atoms, 540 k-points) to 24 s (24 atoms, 120 k-points, spin-polarised, light settings) on 16 vCPUs (AMD EPYC), summing to 48 s.", "r²SCAN relaxation, 2 runs (12 atoms): 14 s (216 k-points, 6 steps) and 20 s (540 k-points, 5 steps) on 16 vCPUs.", "r²SCAN single point with band energies (12 atoms, 240 k-points, bands at 204 k-points): 10 s on 16 vCPUs (AMD EPYC).", "r²SCAN single point with density of states (12 atoms, 96 k-points, 768-point k-mesh for the density of states): 9 s on 16 vCPUs (AMD EPYC).", "r²SCAN+SOC single point with density of states (12 atoms, 96 k-points, 768-point k-mesh for the density of states): 28 s on 16 vCPUs (AMD EPYC).", "Together these used 47 vCPU-minutes."]}}